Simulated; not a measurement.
{"formula": "RbSbS2", "space_group": "P-1", "property": "point defect", "of": {"defect": "interstitial Rb"}, "method": {"name": "HSE06 supercell at one k-point, with the atoms held where r²SCAN+rVV10 left them after a search in PBEsol, and corrected for its size", "program": "VASP 6.6.1, with our DFT code for the band gap and the permittivities, and pydefect 0.10.1 for the correction"}, "notes": ["Charges from +1 to −1 were calculated, in a supercell of 48 atoms whose images lie 10.2 Å apart. There, at one mean-value k-point, away from Γ, VASP relaxed seven defect structures with PBEsol, and then, with r²SCAN+rVV10, the best at each charge that the defect held. A relaxation stops, often at its first step in the second functional, once it is predicted to gain under 4 meV more in the first or 8 meV in the second, and that gain is counted. One that runs out of steps may have up to 50 meV left. The size correction (after Kumagai and Oba) uses a static permittivity of 6 to 46 by axis.", "VASP then ran HSE06 on three of the defect's structures and on the perfect cell, with the atoms held. Those are the states that were stable in r²SCAN or might become so, and the hybrid hasn't tested any other charge. The valence-band top is the perfect cell's highest level, moved by r²SCAN's step from its k-point to the true top, and the gap of 2.7 eV is HSE06's by our DFT code. These values leave out spin–orbit coupling, which hardly changes the ground state's gap.", "Only its likeliest places were calculated, so a lower one may have been missed. Only the nearest neighbours are listed, so longer bonds may be left out.", "The remaining notes are on the crystal's structure and ground state.", "A measured crystal that otherwise matches it is reported with a distortion to a lower symmetry, which the calculated one lacks.", "The gap in r²SCAN+rVV10 is typically 20 to 30% too narrow, by our tests."], "caution": "Some of these results are doubtful; see the notes after them.", "values": {"host_band_gap_eV": 2.69, "stable_charges": [1], "further_charges_may_be_stable": true, "transition_levels": []}, "structure": {"cell": {"a": 6.45, "b": 6.467, "c": 12.095, "alpha": 101.11, "beta": 99.47, "gamma": 103.97}, "sites": [["Rb", "2i", 0.1702, 0.4361, 0.3466], ["Rb", "2i", 0.2118, 0.8907, 0.0778], ["Sb", "2i", 0.2843, 0.9877, 0.5868], ["Sb", "2i", 0.3051, 0.4161, 0.8463], ["S", "2i", 0.2611, 0.0235, 0.8179], ["S", "2i", 0.2915, 0.3754, 0.6239], ["S", "2i", 0.3056, 0.4226, 0.0922], ["S", "2i", 0.3285, 0.983, 0.3665]], "relaxed_in": "r²SCAN+rVV10", "starting_structure": "a calculated one from the Materials Project"}, "ground_state": {"method": "r²SCAN+rVV10", "program": "our DFT code", "energy_above_hull_meV_per_atom": 0, "magnetic_order": "none"}, "notes_on_the_results": {"notes": ["The study in r²SCAN has these doubts. A charge more negative than 0 would be unusual for this defect, and isn't counted. Whether a charge more negative than +1 is stable isn't known, since that turns on an energy that this method can't give. The hybrid ran only on its structures, so a level beside a charge of −1 isn't settled here either.", "As the Fermi level rises through the gap, the defect's charge seems to go from +1 to −1. (+1/−1) isn't settled, and came out 1.60 eV above the valence-band top and 1.09 eV below the conduction-band bottom. It takes more than one electron at once (negative U), and there the charge 0 lies 0.34 eV higher.", "Counting from the valence-band top, the study from r²SCAN+rVV10's energies, in the same gap, has (+1/−1) at 1.57 eV. Not all of that study's levels are settled.", "At a charge of +1, it has 4 S at 2.94 to 3.08 Å, 2 Sb at 3.30 Å and 2 Rb at 3.38 to 3.57 Å, and one S atom has moved 0.9 Å away from it. At a charge of −1, it has 4 S at 2.96 to 3.20 Å, 2 Rb at 3.37 to 3.49 Å and 2 Sb at 3.39 Å, and one Sb atom has moved 0.9 Å away from it.", "At a charge of −1 the defect has more electrons than its kind usually holds. The extra electrons may be trapped on the host's atoms beside it, and no run shows whether they would be lower if trapped far away.", "HSE06 often makes so wide a gap too narrow, by a few tenths of an eV or, in the widest, by over 2 eV, so levels may lie further from one edge or both than is given, and one just inside the true gap may be missed.", "The remaining notes are on the crystal's structure and ground state.", "Only estimates put some other structures of this formula higher, so one may still be lower. They rest partly on a stored DFT result in our DFT code's r²SCAN, shifted by a fit to the scale of our DFT code's r²SCAN+rVV10, and partly on a structure that a learned potential relaxed, and DFT didn't."], "on_the_method": {"known_error": "This sort of defect wasn't checked systematically, but donors' levels deeper than 0.1 eV were 0.3 eV from measured ones on average, and anion vacancies' 0.5 eV."}}, "run_times": {"this_property": ["Our DFT code, r²SCAN single point (16 atoms, 24 k-points): 12 s on 4 vCPUs (AMD EPYC).", "Our DFT code, r²SCAN single point (16 atoms, 100 k-points): 13 s on 16 vCPUs (AMD EPYC).", "Our DFT code, r²SCAN single point with band energies, 3 runs (16 atoms, 24 k-points): from 10 s (bands at 15 k-points) to 16 s (bands at 109 k-points) on 16 vCPUs (AMD EPYC), summing to 38 s.", "Our DFT code, HSE06 single point with band energies (16 atoms, 24 k-points, bands at 4 k-points): 2.9 min on 32 vCPUs (Intel Xeon).", "Our DFT code, r²SCAN single point with band energies (16 atoms, 50 k-points, bands at 4 k-points): 7 s on 16 vCPUs (AMD EPYC).", "Our DFT code, r²SCAN DFPT Γ-point phonons, permittivity and Born charges with their ground state (16 atoms, 40 k-points, further k-points of its own for the field's response): 43 s on 16 vCPUs (AMD EPYC).", "Our DFT code, r²SCAN DFPT Γ-point phonons with their ground state (16 atoms, 160 k-points): 4.2 min on 16 vCPUs (Intel Xeon).", "pydefect, finite-size charge corrections, 9 runs: 2 to 3 s each on 4 vCPUs, summing to 20 s.", "Its runs, timed or not, include those on the perfect crystal, and the semilocal search for the defect's structures."]}}